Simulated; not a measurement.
{"formula": "VCrMn2", "space_group": "P4/mmm", "property": "electric field gradients and quadrupole couplings", "method": {"name": "r²SCAN", "program": "dft", "known_error": "In our tests on 74 crystals, none a known magnet or with a U, 83 quadrupole couplings lay typically 10% from the measured ones, but small ones can be far off, and in four salts with nearly degenerate d orbitals Fe's Mössbauer splittings were mostly 1.6 to 3 times too large."}, "notes": ["The gradients are for atoms at rest. Vzz is the tensor's principal value of largest size. A coupling is the size of eQVzz/h, for the isotope's tabulated quadrupole moment Q (Stone, IAEA, INDC(NDS)-0833, 2021).", "The gradients are those of the magnetic state, whose order, uneven filling of the orbitals or slight distortion can give a site a gradient or an asymmetry that the structure's symmetry forbids. Where it makes a site's atoms differ, the largest is given. An NQR line leaves out the hyperfine field of that order, which would split it.", "The remaining notes are on the crystal's structure and ground state.", "r²SCAN can give a metal moments that are too large, or that the real one lacks, and can choose the wrong order.", "r²SCAN's large moments on Mn made several metals' volumes over 5% too large in our tests."], "caution": "Some of these results are doubtful; see the notes after them.", "structure": {"cell": {"a": 4.278, "c": 3.021}, "sites": [["V", "1a", 0, 0, 0], ["Cr", "1c", 0.5, 0.5, 0], ["Mn", "2e", 0, 0.5, 0.5]], "relaxed_in": "r²SCAN", "starting_structure": "a calculated one from the Alexandria database"}, "values": {"sites": {"V": {"Vzz_1e21_V_per_m2": -1.67, "asymmetry": 0.0, "Vzz_axis": "along c", "isotope": "51V", "quadrupole_coupling_size_MHz": 2.11, "highest_NQR_line_MHz": 0.451}, "Cr": {"Vzz_1e21_V_per_m2": 1.81, "asymmetry": 0.0, "isotope": "53Cr", "quadrupole_coupling_size_MHz": 6.57, "highest_NQR_line_MHz": 3.29}, "Mn": {"Vzz_1e21_V_per_m2": -0.71, "asymmetry": 0.91, "isotope": "55Mn", "quadrupole_coupling_size_MHz": 5.66, "highest_NQR_line_MHz": 1.52}}}, "ground_state": {"method": "r²SCAN", "program": "dft", "energy_above_hull_meV_per_atom": 0, "magnetic_order": "ferrimagnetic"}, "notes_on_the_results": {"notes": ["By Löwdin's projections, V's d orbitals hold 3.98 electrons, and dxy + dx²−y² − (dxz + dyz)/2 − dz² is −0.01, with z along the axis of Vzz. These counts move charge from anions to cations, so they compare only between sites with like neighbours, and to about 0.03 electron. A positive imbalance makes Vzz more positive, but uneven p orbitals, which aren't counted, often outweigh it.", "At Cr and Mn, a coarser mesh of k-points may change the gradient by up to a quarter, or by 0.04 × 10²¹ V/m² where it is small.", "Where the asymmetry is near 1, Vzz's sign and axis say little."]}, "run_times": {"this_property": ["r²SCAN single point with electric field gradients, 2 runs (4 atoms, spin-polarised): 44 s (7,056 k-points) and 78 s (17,576 k-points) on 16 vCPUs (AMD EPYC).", "r²SCAN single point (4 atoms, 3,630 k-points, spin-polarised): 86 s on 4 vCPUs (AMD EPYC).", "Together these used 38 vCPU-minutes."]}}